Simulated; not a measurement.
{"series": "recombinative desorption, as the cover of the other sites changes (reaction: Cl* + H* → HCl(g); crystal: Si; face: (001)-2×1; a guest atom: with one P atom in the nearest like top site that isn't bonded to the site; at neighbouring atoms of two dimers in one row (Si–Cl and Si–H))", "what_changes": "the cover of the other sites", "about": "These values are gathered from the members' own records, and the series may have further members that aren't given here. A pair of members is compared in the methods that have both. The methods disagree on it if two put it in opposite orders, each by more than any stated margin, and it's otherwise too close to tell if one is within that margin. Signs are counted likewise. A percentage is null where the mean size is within the margin. Agreement between methods doesn't show that they're right.", "quantities": [{"quantity": "the largest rise on the whole way from the reactants to the products, any desorption included, in eV", "methods_and_checks": ["Plane-wave PAW DFT on slabs in the DFT code, with no zero-point terms. A learned potential proposed the structures, r²SCAN+rVV10 converged them, and any other method is a single point on those. This sort of step missed our check against measurements. Against 6 measured barriers to the desorption of H₂ from Si, Ge and diamond, and of HCl and HBr from Ge, with zero-point terms added and the lowest of our mechanisms for each, r²SCAN+rVV10 was off by 0.33 eV on average (15% of their mean size), and too high in 4. On the same structures the error was 0.34 eV (15%) in HSE06-D3(BJ), 0.43 eV (19%) in rev-vdW-DF2, 0.49 eV (21%) in RPBE. Of 8 differences over 0.3 eV between those cases, r²SCAN+rVV10 had the right sign in 8, and was off by 0.63 eV (39%) on average. Most of the references rest on desorption peaks with an assumed prefactor, and are uncertain by about 15%. The largest misses, on diamond, are each for one mechanism. RPBE has no dispersion term, so can put a state that dispersion binds, as it does a large adsorbed molecule, far too high. The methods' agreement is therefore also counted without it."], "members": [{"member": "H", "note": "Its own record lists a doubt.", "r²SCAN+rVV10": 3.14, "HSE06-D3(BJ)": 3.13, "rev-vdW-DF2": 3.08, "RPBE": 2.83}, {"member": "none", "note": "No saddle was found. Its own record lists a doubt.", "r²SCAN+rVV10": 2.86, "HSE06-D3(BJ)": 2.74, "rev-vdW-DF2": 2.43, "RPBE": 2.12}], "agreement": {"margin": 0.03, "all methods but RPBE": {"on_each_member's_sign": {"agree": 2, "disagree": 0}, "on_each_pair's_order": {"agree": 1, "disagree": 0}}, "all methods": {"on_each_member's_sign": {"agree": 2, "disagree": 0}, "on_each_pair's_order": {"agree": 1, "disagree": 0}}, "HSE06-D3(BJ) against r²SCAN+rVV10": {"on_each_member's_sign": {"agree": 2, "disagree": 0}, "on_each_pair's_order": {"agree": 1, "disagree": 0}, "mean_difference": -0.065, "mean_absolute_difference_as_percent_of_the_mean_size": 2.2, "mean_absolute_difference_in_changes_between_members_as_percent_of_their_mean_size": 39.3}, "rev-vdW-DF2 against r²SCAN+rVV10": {"on_each_member's_sign": {"agree": 2, "disagree": 0}, "on_each_pair's_order": {"agree": 1, "disagree": 0}, "mean_difference": -0.245, "mean_absolute_difference_as_percent_of_the_mean_size": 8.2, "mean_absolute_difference_in_changes_between_members_as_percent_of_their_mean_size": 132.1}, "RPBE against r²SCAN+rVV10": {"on_each_member's_sign": {"agree": 2, "disagree": 0}, "on_each_pair's_order": {"agree": 1, "disagree": 0}, "mean_difference": -0.525, "mean_absolute_difference_as_percent_of_the_mean_size": 17.5, "mean_absolute_difference_in_changes_between_members_as_percent_of_their_mean_size": 153.6}}}, {"quantity": "the reaction energy, in eV", "methods_and_checks": ["Plane-wave PAW DFT on slabs in the DFT code, with no zero-point terms. A learned potential proposed the structures, r²SCAN+rVV10 converged them, and any other method is a single point on those. This sort of step missed our check against measurements. Against 6 measured barriers to the desorption of H₂ from Si, Ge and diamond, and of HCl and HBr from Ge, with zero-point terms added and the lowest of our mechanisms for each, r²SCAN+rVV10 was off by 0.33 eV on average (15% of their mean size), and too high in 4. On the same structures the error was 0.34 eV (15%) in HSE06-D3(BJ), 0.43 eV (19%) in rev-vdW-DF2, 0.49 eV (21%) in RPBE. Of 8 differences over 0.3 eV between those cases, r²SCAN+rVV10 had the right sign in 8, and was off by 0.63 eV (39%) on average. Most of the references rest on desorption peaks with an assumed prefactor, and are uncertain by about 15%. The largest misses, on diamond, are each for one mechanism. RPBE has no dispersion term, so can put a state that dispersion binds, as it does a large adsorbed molecule, far too high. The methods' agreement is therefore also counted without it."], "members": [{"member": "H", "note": "Its own record lists a doubt.", "r²SCAN+rVV10": 3.14, "HSE06-D3(BJ)": 3.13, "rev-vdW-DF2": 3.08, "RPBE": 2.73}, {"member": "none", "note": "Its own record lists a doubt.", "r²SCAN+rVV10": 2.86, "HSE06-D3(BJ)": 2.74, "rev-vdW-DF2": 2.43, "RPBE": 2.12}], "agreement": {"margin": 0.03, "all methods but RPBE": {"on_each_member's_sign": {"agree": 2, "disagree": 0}, "on_each_pair's_order": {"agree": 1, "disagree": 0}}, "all methods": {"on_each_member's_sign": {"agree": 2, "disagree": 0}, "on_each_pair's_order": {"agree": 1, "disagree": 0}}, "HSE06-D3(BJ) against r²SCAN+rVV10": {"on_each_member's_sign": {"agree": 2, "disagree": 0}, "on_each_pair's_order": {"agree": 1, "disagree": 0}, "mean_difference": -0.065, "mean_absolute_difference_as_percent_of_the_mean_size": 2.2, "mean_absolute_difference_in_changes_between_members_as_percent_of_their_mean_size": 39.3}, "rev-vdW-DF2 against r²SCAN+rVV10": {"on_each_member's_sign": {"agree": 2, "disagree": 0}, "on_each_pair's_order": {"agree": 1, "disagree": 0}, "mean_difference": -0.245, "mean_absolute_difference_as_percent_of_the_mean_size": 8.2, "mean_absolute_difference_in_changes_between_members_as_percent_of_their_mean_size": 132.1}, "RPBE against r²SCAN+rVV10": {"on_each_member's_sign": {"agree": 2, "disagree": 0}, "on_each_pair's_order": {"agree": 1, "disagree": 0}, "mean_difference": -0.575, "mean_absolute_difference_as_percent_of_the_mean_size": 19.2, "mean_absolute_difference_in_changes_between_members_as_percent_of_their_mean_size": 117.9}}}]}